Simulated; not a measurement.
{"formula": "Mg3RhZn8", "space_group": "R3m", "property": "plasma frequency and Fermi velocity", "method": {"name": "r²SCAN", "program": "The DFT code and BoltzTraP2 26.3.1", "known_error": "In our tests on 28 metals, its plasma frequencies missed the measured ones by 13% in the median and were mostly too high, most of all in the magnets Fe and FeSn, at 1.7 and 2.6 times the measured."}, "notes": ["BoltzTraP2 interpolated the bands from 290 irreducible k-points. The sums over the Fermi surface are at 300 K, without spin–orbit coupling. The plasma frequency is Drude's, unscreened. All electrons are taken to have one mean free path λ, which isn't calculated. Correlations that make electrons heavier are left out."], "values": {"plasma_frequency_eV": 3.92, "rms_fermi_velocity_1e5_m_per_s": 6.69, "resistivity_times_mean_free_path_1e-16_ohm_m2": 23.8, "lowest_plasma_frequency_eV": 3.84, "highest_plasma_frequency_eV": 4.06, "resistivity_times_mean_free_path_along_best_axis_1e-16_ohm_m2": 20.3, "resistivity_times_mean_free_path_along_worst_axis_1e-16_ohm_m2": 26.1}, "structure": {"cell": {"a": 5.032, "c": 24.699}, "sites": [["Mg", "3a", 0, 0, 0], ["Mg", "3a", 0, 0, 0.1292], ["Mg", "3a", 0, 0, 0.5125], ["Rh", "3a", 0, 0, 0.6296], ["Zn", "3a", 0, 0, 0.3165], ["Zn", "3a", 0, 0, 0.8164], ["Zn", "9b", 0.1665, 0.8335, 0.9024], ["Zn", "9b", 0.1688, 0.8312, 0.3976]], "relaxed_in": "r²SCAN", "starting_structure": "a calculated one from the Alexandria database"}, "ground_state": {"method": "r²SCAN", "program": "dft", "energy_above_hull_meV_per_atom": 40, "magnetic_order": "none"}, "notes_on_the_results": {"notes": ["The plasma frequency is 3.84 eV in the ab plane and 4.06 along c, with a root mean square of 3.92. On their own k-mesh, these sums have 0.20 states per eV and atom at the Fermi level.", "The resistivity times λ is 26.1 × 10⁻¹⁶ Ω m² in the ab plane and 20.3 along c, with a harmonic mean of 23.8."]}, "run_times": {"this_property": ["r²SCAN single point with band energies (12 atoms, 256 k-points, bands at 58 k-points): 52 s on 4 vCPUs (Intel Xeon).", "r²SCAN single point with band energies, 4 runs (12 atoms, 256 k-points): from 16 s (bands at 132 k-points) to 26 s (bands at 320 k-points) on 16 vCPUs (AMD EPYC), summing to 84 s.", "BoltzTraP2, band interpolation and Boltzmann transport, 3 runs (12 atoms): from 6 s (5 bands, 58 irreducible k-points) to 6 s (4 bands, 290 irreducible k-points) on 4 vCPUs (Intel Xeon), summing to 18 s.", "Together these used 27 vCPU-minutes."]}}